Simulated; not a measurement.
{"formula": "Rb2NaUCl6", "space_group": "P2_1/c", "property": "electric field gradients and quadrupole couplings", "method": {"name": "r²SCAN+U (U = 1 eV on uranium)", "program": "dft", "known_error": "In our tests on 74 crystals, none a known magnet or with a U, 83 quadrupole couplings lay typically 10% from the measured ones, but small ones can be far off, and in four salts with nearly degenerate d orbitals Fe's Mössbauer splittings were mostly 1.6 to 3 times too large."}, "notes": ["The gradients are for atoms at rest. Vzz is the tensor's principal value of largest size. A coupling is the size of eQVzz/h, for the isotope's tabulated quadrupole moment Q (Stone, IAEA, INDC(NDS)-0833, 2021). A site's number counts its element's sites in the structure's order.", "Spin–orbit coupling is left out, which can move the gradients at and beside U. In our tests it moved some heavy elements' by next to nothing, and Bi's in Bi₂Se₃ by over half.", "The gradients are those of the magnetic state, whose order, uneven filling of the orbitals or slight distortion can give a site a gradient or an asymmetry that the structure's symmetry forbids. Where it makes a site's atoms differ, the largest is given. An NQR line leaves out the hyperfine field of that order, which would split it.", "The remaining notes are on the crystal's structure and ground state.", "The ground state's moments on uranium are the spins alone, without the orbital moments that spin–orbit coupling brings. The real moments on uranium, and their order, may be quite different, or they may vanish.", "In our tests on UO₂, CeO₂ and CeF₃, the gap in r²SCAN+U was about 1 to 3 eV too narrow (against the measured gaps in Chen and Kaltsoyannis, J. Phys. Chem. C 126, 11426, 2022; Lukens et al., Chemical Science, 2023; and Itoh et al., Journal of Luminescence, 2009).", "With spin–orbit coupling a gap in r²SCAN+U is usually too narrow, so it needn't be nearer the real one than the gap without.", "r²SCAN+U can choose the wrong magnetic order, or give one to a crystal that really has none."], "caution": "The crystal's structure or ground state is in some doubt; see the notes after the results.", "structure": {"cell": {"a": 7.491, "b": 7.789, "c": 13.038, "beta": 124.5}, "sites": [["Rb", "4e", 0.2302, 0.0622, 0.7487], ["Na", "2a", 0, 0, 0], ["U", "2d", 0.5, 0, 0.5], ["Cl", "4e", 0.1585, 0.2005, 0.4567], ["Cl", "4e", 0.2582, 0.7062, 0.4564], ["Cl", "4e", 0.3348, 0.0209, 0.2499]], "relaxed_in": "r²SCAN+U (U = 1 eV on uranium)", "starting_structure": "a calculated one from the Alexandria database"}, "values": {"sites": {"Rb": {"Vzz_1e21_V_per_m2": -1.43, "asymmetry": 0.37, "isotope": "87Rb", "quadrupole_coupling_size_MHz": 4.62, "highest_NQR_line_MHz": 2.36}, "Na": {"Vzz_1e21_V_per_m2": -0.129, "asymmetry": 0.68, "isotope": "23Na", "quadrupole_coupling_size_MHz": 0.325, "highest_NQR_line_MHz": 0.175}, "U": {"Vzz_1e21_V_per_m2": null}, "Cl1": {"Vzz_1e21_V_per_m2": 2.8, "asymmetry": 0.31, "Vzz_axis": "towards a neighbouring U", "isotope": "35Cl", "quadrupole_coupling_size_MHz": 5.53, "highest_NQR_line_MHz": 2.81}, "Cl2": {"Vzz_1e21_V_per_m2": 3.04, "asymmetry": 0.32, "Vzz_axis": "towards a neighbouring U", "isotope": "35Cl", "quadrupole_coupling_size_MHz": 6.0, "highest_NQR_line_MHz": 3.05}, "Cl3": {"Vzz_1e21_V_per_m2": 2.92, "asymmetry": 0.29, "Vzz_axis": "towards a neighbouring U", "isotope": "35Cl", "quadrupole_coupling_size_MHz": 5.77, "highest_NQR_line_MHz": 2.93}}}, "ground_state": {"method": "r²SCAN+U", "program": "dft", "energy_above_hull_meV_per_atom": 20, "magnetic_order": "ferromagnetic", "kind_of_order_is_decided_in_this_method": false}, "notes_on_the_results": {"notes": ["In 10²¹ V/m², Vzz comes out as −1.91 (asymmetry 0.64) at U. That isn't given as a value, since the f shell may be partly filled, and this calculation can't be relied on for which of its orbitals are filled.", "By Löwdin's projections, Cl1's p orbital along the axis of Vzz holds 1.81 electrons, and the two across it 1.90 each on average; Cl2's p orbital along the axis of Vzz holds 1.81 electrons, and the two across it 1.90 each on average; Cl3's p orbital along the axis of Vzz holds 1.81 electrons, and the two across it 1.90 each on average. These counts move charge from anions to cations, so they compare only between sites with like neighbours, and to about 0.03 electron. In our tests an imbalance of under 0.2 electron followed the gradient poorly.", "The remaining notes are on the crystal's structure and ground state.", "The magnetic order is undecided, since the lowest states are too close to rank with confidence. The spins lie 7.5 Å or more apart and hardly couple, so they would be paramagnetic at all but the lowest temperatures.", "The electrons with a U may settle in several states, and this is the lowest that a search found in this cell."]}, "run_times": {"this_property": ["r²SCAN+U single point with electric field gradients (20 atoms, 72 k-points, spin-polarised): 46 s on 16 vCPUs (Intel Xeon).", "r²SCAN+U single point (20 atoms, 72 k-points, spin-polarised): 25 s on 16 vCPUs (AMD EPYC).", "Together these used 19 vCPU-minutes."]}}